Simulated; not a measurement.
{"formula": "MnAlF5", "space_group": "Cmcm", "property": "phonon spectrum", "method": {"name": "harmonic phonons by finite displacements in r²SCAN+U", "program": "Our DFT code for the forces and phonopy 4.13 for the interpolation, with our own scripts for the force constants and sums", "known_error": "In our tests of r²SCAN, 11 of 136 crystals with a measured structure had an imaginary mode, and in 7 crystals whose lowest mode was at 20i to 73i cm⁻¹, VASP's lay within 9 cm⁻¹ of it."}, "notes": ["The force constants are from frozen waves at 8 distinct wavevectors, on a superlattice that is at least 7 Å across.", "Its magnetic state has less symmetry than its space group, as has any distortion that comes with it, which can split modes, and where it makes two kinds of one named point, the softer is listed.", "The LO–TO splitting is from Born charges and ε∞ found by perturbation theory in our DFT code with PBEsol+U, on the crystal as relaxed in PBEsol+U, with a U of 3.9 eV on Mn, so the longitudinal modes and the highest frequency are less sure than the rest.", "The optical frequencies at Γ are without the shift of the longitudinal modes.", "The zone's boundary is listed only where a wave doubles the cell.", "The dispersion's lines are in the reciprocal axes of the conventional cell, and run from Γ up to the wave that doubles the primitive cell. A point with * is interpolated, which is least sure for the lowest branches, and can make a real mode imaginary. At ζ = 0 the longitudinal modes have their shift for that direction. On a superlattice under 10 Å across, a low mode with * can be off by half or more, as one was in our test of HfVGe. The moments make some equivalent directions unlike. Each line is only one of those, and its indices don't say which.", "A negative frequency is an imaginary one.", "Wavevectors q are in the reciprocal axes of the conventional cell. After ≡ comes the shortest equivalent one.", "The remaining notes are on the crystal's structure and ground state.", "In our tests on five chlorides and bromides, the gap in r²SCAN with a U was up to 1.5 eV too narrow. We have tested no fluoride, whose gap may be several eV too narrow.", "r²SCAN+U can choose the wrong magnetic order, or give one to a crystal that really has none."], "caution": "Some of these results are doubtful; see the notes after them.", "values": {"has_imaginary_modes": true, "most_imaginary_frequency_cm-1": -34, "most_imaginary_at": "q = (1/2, 1/2, 0)", "highest_frequency_cm-1": 754, "optical_frequencies_at_gamma_cm-1": [48, 64, 101, 104, 133, 147, 151, 176, 178, 184, 185, 209, 213, 224, 227, 233, 241, 256, 260, 276, 297, 314, 317, 345, 348, 387, 398, 415, 424, 431, 444, 526, 552, 619, 629, 651, 670, 670, 733], "highest_longitudinal_frequency_at_gamma_cm-1": 754, "frequencies_at_zone_boundary_cm-1": {"q = (1/2, 1/2, 0)": [-34, 45, 62, 84, 88, 98, 120, 120, 128, 140, 177, 183, 211, 213, 222, 233, 234, 242, 268, 269, 298, 299, 349, 353, 354, 357, 365, 367, 400, 404, 417, 440, 466, 478, 584, 590, 615, 624, 625, 629, 671, 677], "q = (1/2, 1/2, 1/2)": [-20, -20, 82, 82, 94, 94, 121, 121, 137, 137, 176, 176, 214, 214, 228, 228, 235, 235, 267, 267, 296, 296, 352, 352, 361, 361, 371, 371, 386, 386, 443, 443, 468, 468, 587, 587, 610, 610, 636, 636, 674, 674], "q = (0, 0, 1/2)": [53, 53, 57, 57, 84, 84, 120, 120, 126, 126, 183, 183, 195, 195, 211, 211, 229, 229, 241, 241, 276, 276, 289, 289, 316, 316, 347, 347, 402, 402, 408, 408, 445, 445, 540, 540, 640, 640, 670, 670, 736, 736], "q = (1, 0, 0) ≡ (0, 1, 0)": [68, 72, 92, 98, 100, 103, 109, 150, 154, 161, 177, 178, 179, 185, 196, 209, 220, 224, 228, 232, 241, 246, 275, 284, 301, 314, 346, 355, 398, 399, 425, 437, 474, 520, 553, 558, 610, 627, 648, 670, 670, 743], "q = (1, 0, 1/2) ≡ (0, 1, 1/2)": [76, 76, 93, 93, 120, 120, 133, 133, 142, 142, 167, 167, 178, 178, 210, 210, 223, 223, 229, 229, 244, 244, 288, 288, 296, 296, 351, 351, 416, 416, 444, 444, 454, 454, 571, 571, 618, 618, 670, 670, 697, 697]}, "dispersion_cm-1": {"(ζ, 0, 0)": {"ζ = 0": [0, 0, 0, 48, 64, 101, 104, 147, 151, 174, 176, 178, 184, 185, 209, 213, 224, 227, 233, 241, 256, 260, 276, 297, 314, 317, 345, 387, 398, 415, 424, 431, 444, 458, 526, 552, 619, 629, 651, 670, 733, 746], "ζ = 1/2*": [-23, 32, 77, 85, 87, 89, 116, 122, 137, 153, 171, 185, 210, 218, 219, 230, 233, 246, 248, 270, 295, 303, 348, 351, 364, 366, 372, 372, 380, 385, 438, 455, 456, 472, 588, 591, 607, 616, 629, 637, 674, 674], "ζ = 1": [68, 72, 92, 98, 100, 103, 109, 150, 154, 161, 177, 178, 179, 185, 196, 209, 220, 224, 228, 232, 241, 246, 275, 284, 301, 314, 346, 355, 398, 399, 425, 437, 474, 520, 553, 558, 610, 627, 648, 670, 670, 743]}, "(0, ζ, 0)": {"ζ = 0": [0, 0, 0, 48, 64, 101, 104, 133, 147, 151, 178, 184, 185, 195, 209, 213, 224, 227, 233, 241, 256, 276, 297, 308, 314, 319, 345, 348, 387, 398, 415, 424, 431, 444, 552, 557, 619, 629, 670, 670, 733, 754], "ζ = 1/2*": [46, 61, 79, 97, 101, 101, 103, 130, 140, 141, 166, 177, 182, 189, 214, 216, 217, 221, 228, 247, 247, 275, 278, 296, 299, 316, 345, 352, 393, 407, 413, 436, 445, 486, 537, 571, 614, 639, 670, 670, 688, 748], "ζ = 1": [68, 72, 92, 98, 100, 103, 109, 150, 154, 161, 177, 178, 179, 185, 196, 209, 220, 224, 228, 232, 241, 246, 275, 284, 301, 314, 346, 355, 398, 399, 425, 437, 474, 520, 553, 558, 610, 627, 648, 670, 670, 743]}, "(0, 0, ζ)": {"ζ = 0": [0, 0, 0, 48, 70, 101, 104, 133, 147, 176, 178, 184, 185, 185, 209, 213, 227, 229, 233, 256, 260, 276, 286, 297, 314, 317, 345, 348, 387, 398, 415, 424, 431, 458, 526, 552, 629, 651, 670, 670, 733, 735], "ζ = 1/4*": [29, 34, 48, 60, 69, 82, 117, 132, 133, 151, 180, 184, 190, 194, 210, 212, 228, 229, 235, 250, 265, 281, 284, 295, 315, 317, 346, 348, 392, 401, 411, 419, 436, 454, 531, 549, 632, 648, 670, 670, 734, 736], "ζ = 1/2": [53, 53, 57, 57, 84, 84, 120, 120, 126, 126, 183, 183, 195, 195, 211, 211, 229, 229, 241, 241, 276, 276, 289, 289, 316, 316, 347, 347, 402, 402, 408, 408, 445, 445, 540, 540, 640, 640, 670, 670, 736, 736]}}, "density_of_states": {"bin_width_cm-1": 40, "percent_of_modes": [1, 5, 10, 8, 8, 11, 6, 8, 4, 6, 7, 5, 1, 3, 1, 6, 4, 3, 1], "percent_imaginary": 0.2}, "mean_frequency_cm-1": null, "zero_point_energy_meV_per_atom": null, "vibrational_entropy_J_per_K_mol_atoms": null, "isochoric_heat_capacity_J_per_K_mol_atoms": null}, "structure": {"cell": {"a": 3.59, "b": 9.897, "c": 9.52}, "sites": [["Mn", "4a", 0, 0, 0], ["Al", "4c", 0, 0.2952, 0.25], ["F", "4c", 0, 0.8079, 0.25], ["F", "8f", 0, 0.1712, 0.1165], ["F", "8f", 0, 0.4279, 0.1154]], "relaxed_in": "r²SCAN+U (U = 1.7 eV on Mn)", "starting_structure": "a measured one from the Crystallography Open Database"}, "ground_state": {"method": "r²SCAN+U", "program": "our DFT code", "energy_above_hull_meV_per_atom": 12, "magnetic_order": "antiferromagnetic"}, "notes_on_the_results": {"notes": ["There are imaginary modes at 4 of the 8 wavevectors that were calculated. The lowest calculated mode is 34i cm⁻¹ at q = (1/2, 1/2, 0). It has 80% of its kinetic energy on F and 20% on Mn. F moves furthest. So the crystal would distort at 0 K, unless zero-point motion prevents it. Heat can make such a structure stable, which harmonic phonons can't show.", "The sums over the modes don't count as values, since they need every mode to be real. With every imaginary mode, which is 0.2% of all, taken as a real one of the same size, the sums over the zone give a mean frequency of 319 cm⁻¹, a zero-point energy of 59.4 meV per atom, and at 298 K an entropy of 22.3 and a heat capacity of 19.9 J/(K·mol of atoms). The lowest gap in the spectrum runs from 591 to 607 cm⁻¹.", "The forces are those of its calculated antiferromagnetic order at 0 K."]}, "run_times": {"this_property": ["Our DFT code, r²SCAN+U single point, 110 runs (spin-polarised): from 12 s (28 atoms, 40 k-points) to 44 s (56 atoms, 20 k-points) on 16 vCPUs (AMD EPYC), summing to 44 min.", "Our DFT code, PBEsol+U single point (28 atoms, 40 k-points, spin-polarised): 15 s on 4 vCPUs (AMD EPYC).", "Our DFT code, PBEsol+U single point (28 atoms, 108 k-points, spin-polarised): 13 s on 16 vCPUs (AMD EPYC).", "Our DFT code, PBEsol+U relaxation (28 atoms, 40 k-points, spin-polarised, 6 steps): 7 s on 16 vCPUs (AMD EPYC).", "Our DFT code, PBEsol+U single point with band energies, 2 runs (28 atoms, 108 k-points, spin-polarised): 13 s (bands at 5 k-points) and 22 s (bands at 92 k-points) on 16 vCPUs (AMD EPYC).", "Our DFT code, PBEsol+U DFPT permittivity and Born charges with their ground state (28 atoms, 36 k-points, spin-polarised): 4.0 min on 16 vCPUs (AMD EPYC).", "phonopy, phonon spectrum and thermal properties from given force constants (14 atoms): 11 s on 4 vCPUs (Intel Xeon).", "phonopy, phonon density of states from given force constants (14 atoms): 4 s on 4 vCPUs (Intel Xeon).", "phonopy, phonon dispersion from given force constants (14 atoms): 1 s on 4 vCPUs (Intel Xeon).", "Together these used 13 vCPU-hours."]}}